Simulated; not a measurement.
{"formula": "NdCuSb2", "space_group": "P4/nmm", "property": "Bader charges", "method": {"name": "r²SCAN, with Bader's analysis of the density", "program": "our DFT code", "known_error": "In our tests on ten compounds of lanthanides with 4f in the core, our DFT code's charge on the lanthanide was 0.03 to 0.08 e higher than VASP's, and no other element's differed by more."}, "notes": ["Sites are numbered by element in the order of the structure's list, and are given only where an element's atoms differ by 0.05 e or more.", "A Bader charge is not an oxidation state: in a salt it's usually smaller, and in an alloy it also counts how the atoms share the space.", "Our own script averages the atoms' charges, and gives any maximum of the density on a bond between two like atoms of a non-metal or metalloid to those atoms.", "Electrons between the atoms, as in an electride, count as an atom's unless the density has a maximum there.", "The values leave out spin–orbit coupling.", "The remaining notes are on the crystal's structure and ground state.", "Nd is calculated as trivalent, with its 4f electrons held in the core, so their moment and levels are left out. Its PAW file is pslibrary's, regenerated with an added f projector that was set by agreement with VASP.", "The ground state's values with spin–orbit coupling are our DFT code's without it, plus the changes that VASP finds in r²SCAN, since our DFT code can't add it with our PAW files that hold 4f electrons in the core."], "values": {"mean_charges_e": {"Nd": 1.53, "Cu": -0.08, "Sb": -0.72}, "charges_of_unlike_sites_e": {"Sb1": -0.57, "Sb2": -0.88}, "mean_basin_volumes_Å3": {"Nd": 20.8, "Cu": 15.1, "Sb": 30.3}}, "structure": {"origin_choice": 2, "cell": {"a": 4.319, "c": 10.333}, "sites": [["Nd", "2c", 0.25, 0.25, 0.2528], ["Cu", "2a", 0.75, 0.25, 0], ["Sb", "2b", 0.75, 0.25, 0.5], ["Sb", "2c", 0.25, 0.25, 0.851]], "relaxed_in": "r²SCAN", "starting_structure": "a calculated one from the Materials Project"}, "ground_state": {"method": "r²SCAN", "program": "our DFT code", "energy_above_hull_meV_per_atom": 0, "magnetic_order_without_4f_moments": "none"}, "run_times": {"this_property": ["Our DFT code, r²SCAN single point with Bader charges (8 atoms, 432 k-points): 25 s on 4 vCPUs (AMD EPYC)."]}}